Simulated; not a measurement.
{"formula": "LiTlHgS2", "space_group": "C2/m", "property": "refractive index and optical absorption", "method": {"name": "r²SCAN+rVV10 by independent particles, moved to HSE06's gap, without excitons, local fields, phonons or spin–orbit coupling", "program": "dft", "known_error": "In our tests on 54 crystals with direct gaps over 1.2 eV, it missed the refractive index measured below the gap by 3% on average, while Abbe numbers were about a quarter too high, and absorption near the edge was often only half the measured."}, "notes": ["If p, d or f levels of Tl and Hg form a band edge, spin–orbit coupling mixes them, which can brighten a weak or forbidden transition, though not one that parity forbids, and can shrink the spread between polarisations.", "The onsets share the error of HSE06's gap. In our tests on 150 semiconductors to which it gave 1 to 4 eV, HSE06 missed the measured gap by 0.3 eV on average, and was up to about 1 eV too narrow in ionic ones.", "Coordinates of k are in the reciprocal axes of the conventional cell.", "The remaining notes are on the crystal's structure and ground state.", "The gap in r²SCAN+rVV10 is typically 20 to 30% too narrow, by our tests."], "caution": "Some of these results are doubtful; see the notes after them.", "structure": {"cell": {"a": 13.146, "b": 4.069, "c": 9.251, "beta": 106.55}, "sites": [["Li", "4i", 0.1827, 0, 0.0597], ["Tl", "4i", 0.1412, 0, 0.6505], ["Hg", "4i", 0.4379, 0, 0.7918], ["S", "4i", 0.1715, 0, 0.321], ["S", "4i", 0.3722, 0, 0.0762]], "relaxed_in": "r²SCAN+rVV10", "starting_structure": "a calculated one from the Alexandria database"}, "values": {"refractive_index_at_long_wavelengths": 2.64, "electronic_permittivity": 6.98, "refractive_index_at_589_nm": 3.04, "refractive_index_at_589_nm_by_polarisation": {"at 8° from c": 2.77, "nearly perpendicular to the bc plane": 3.09, "along b": 3.23}, "birefringence_at_long_wavelengths": 0.207, "birefringence_at_589_nm": 0.458, "abbe_number": null, "onset_of_direct_absorption_at_1_per_μm_eV": 2.24, "onset_above_band_gap_eV": 0.52, "onset_of_direct_absorption_at_10_per_μm_eV": 2.64, "direct_absorption_at_589_nm_per_μm": 0, "efficiency_of_an_ideal_solar_cell_0.5_μm_thick_by_direct_absorption_percent": 13.1}, "ground_state": {"method": "r²SCAN+rVV10", "program": "dft", "energy_above_hull_meV_per_atom": 55, "magnetic_order": "none"}, "notes_on_the_results": {"notes": ["Every transition is moved up by 0.55 eV, which makes the least direct gap 2.15 eV, as in HSE06. The band gap in HSE06 is 1.72 eV, and without phonons nothing is absorbed between the two.", "The transition across r²SCAN+rVV10's least direct gap, at the zone-boundary point k = (1, 0, 0), is forbidden or nearly so: its Kane energy 2|p|²/m is under 0.01 eV. The first transition at that point whose mean Kane energy is 1 eV or more lies 0.55 eV higher.", "Some polarisation reaches 1 per μm at 2.21 eV, and at 2.36 eV all of them do, a spread of 0.14 eV. The first polarisation lies along b and the last at 23° from c, 90° apart.", "Up to 9 eV, the mean ε₂, smoothed by 0.1 eV, has peaks of 8.5 at 4.3 eV and 8.1 at 5.2 eV.", "The mean index rises by 0.3308 from 656 to 486 nm, for an Abbe number of 6.2, which doesn't count, since the crystal absorbs at or near those wavelengths.", "Sunlight (AM1.5G) offers 21.9 mA/cm² above the band gap of 1.72 eV, of which a film 500 nm thick on a mirror, with no reflection at its front, absorbs 10.2 by direct transitions. With only the radiative loss of a perfect absorber with that gap, a film's efficiency would be 13.1%. With so indirect a gap a real film also absorbs with a phonon's help, as silicon does, and could be far more efficient.", "Spin–orbit coupling, which is left out, narrows the least direct gap by 0.08 eV, and may move the onsets by as much. The absorption at 589 nm could then be much stronger.", "The remaining notes are on the crystal's structure and ground state.", "The crystal's relaxation moved far from the starting structure."]}, "run_times": {"this_property": ["HSE06 single point with band energies (10 atoms, 81 k-points, bands at 6 k-points): 44 s on 16 vCPUs (Intel Xeon).", "r²SCAN+rVV10 single point with independent-particle optics (10 atoms, 80 k-points, 40-point k-mesh for the optics, 93 bands, k·p interpolation between the k-points): 64 s on 4 vCPUs (Intel Xeon).", "r²SCAN+rVV10 single point with independent-particle optics (10 atoms, 80 k-points, 1 k-point for the optics, 18 empty bands): 35 s on 4 vCPUs (Intel Xeon).", "Together these used 18 vCPU-minutes."]}}